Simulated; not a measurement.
{"formula": "TmTe", "space_group": "Fm-3m", "property": "relaxed structure and ground state", "method": {"name": "PBE+U (U = 5 eV on Tm)", "program": "dft", "in_general": "The crystal is relaxed with density functional theory in a plane-wave PAW code, using PBE+U, with spin. That is PBE, a GGA functional, with Dudarev's U of 5 eV on Sm, 5 eV on Tb and 5 eV on Tm. DFT starts from a learned potential's guess (PET-MAD or PET-OMat) where that lies near the starting structure, and from the starting structure too where the guess goes far. A few collinear magnetic orders are tried wherever a moment survives, and the relaxation keeps the starting symmetry unless such an order, or an order of the orbitals, lowers it. All this is at 0 K, for perfectly ordered crystals, without zero-point energy, spin–orbit coupling or long-range dispersion forces.", "caveats": ["The formation energy may be measured from another state of elemental Tm than the real one, which is trivalent (Temmerman et al., arXiv:cond-mat/0610263). With 4f in the valence, our tests mostly made that metal partly or wholly divalent.", "Spin–orbit coupling, which is left out, may narrow or close this gap. In our tests on 257 tellurides, pooled over methods from PBE and r²SCAN to hybrids and G₀W₀, it took 0.2 eV off the gap in the median, and up to 0.6.", "The U of 5 eV was chosen here among published values, partly by the measured gaps of the lanthanides' sesquioxides, of which this crystal isn't one.", "Its ground states have the 4f electrons of Tm in the valence, without multiplets, so a moment is a spin moment alone. The real Tm²⁺ ion also has a larger orbital moment."]}, "notes": ["The formation energy may be measured from another state of elemental Tm than the real one, which is trivalent (Temmerman et al., arXiv:cond-mat/0610263). With 4f in the valence, our tests mostly made that metal partly or wholly divalent."], "caution": "Some of these results are doubtful; see the notes after them.", "values": {"volume_Å3_per_atom": 32.9, "density_g_per_cm3": 7.48, "formation_energy_eV_per_atom": -1.591, "band_gap_eV": 0.55, "least_direct_gap_eV": 1.09, "magnetic_order": "ferromagnetic", "net_spin_moment_μB_per_formula_unit": 1.0, "largest_atomic_spin_moment_μB": 1.01}, "structure": {"cell": {"a": 6.408}, "sites": [["Tm", "4a", 0, 0, 0], ["Te", "4b", 0.5, 0.5, 0.5]], "relaxed_in": "PBE+U (U = 5 eV on Tm)", "starting_structure": "a measured one from the Crystallography Open Database", "before_relaxation": {"space_group": "Fm-3m", "cell": {"a": 6.338}, "sites": [["Tm", "4a", 0, 0, 0], ["Te", "4b", 0.5, 0.5, 0.5]]}}, "measured": ["Measured at an unlisted temperature: a = 6.338 Å (Abdusalyamova et al., Journal of Alloys and Compounds 205, 107, 1994; COD 1539394). The relaxed volume is 3.4% larger."], "notes_on_the_results": {"notes": ["Relaxed TmTe: space group Fm-3m, 2 atoms in the primitive cell, 32.90 Å³ per atom, 7.48 g/cm³", "Neighbours: Tm has 6 Te at 3.20 Å [TmTe₆ octahedron]. Te has 6 Tm at 3.20 Å.", "DFT ends in this structure both from the starting structure and from a learned potential's guess.", "Formation energy: −1.591 eV per atom, from hcp Tm (space group P6_3/mmc, ferromagnetic in PBE+U) and trigonal Te (space group P3_121).", "Tm's 4f electrons are in the valence, without spin–orbit coupling or multiplets, so its moment is a spin moment alone. The real Tm²⁺ ion also has a larger orbital moment.", "Magnetism: undecided, since the lowest states are too close to rank with confidence. One has opposed spins and no net moment, and the results here are for another, which is ferromagnetic, with a net moment of 1.00 μB per formula unit (μ₀M = 0.177 T). The pairs that Te bridges at over 140° are Tm–Te–Tm at 6.41 Å (180°). The moments within atomic spheres, whose radii are about 0.4 of each atom's shortest bond and so grow with it, are Tm 1.01 μB.", "No state is clearly lower than this one, of those found from five collinear starts. On the structure relaxed from parallel spins, rougher runs with fewer k-points give the states these energies in meV per Tm, by the share of Tm–Tm pairs that are opposed: half at 4.53 Å and all at 6.41 Å, −0.2; 2/3 at 4.53 Å and 1/3 at 6.41 Å, −0.2; 2/3 at 4.53 Å and none at 6.41 Å, −0.1; parallel, 0. With the full k-points, and relaxed only where that promised a gain, the best other state lies 0.2 meV per Tm lower. That is within these runs' error, and here parallel spins are shown. The gap depends on the order: in PBE+U and on the same k-points, the other state, with opposed spins and no net moment, has a gap that is 0.15 eV wider. The list leaves out the state without moments, which lies at +2377.", "Occupations of the f shells' natural orbitals, out of 1 for each spin, with U = 5 eV on Tm: Tm, majority 1.00 × 7 and minority 1.00 × 3, 0.99 × 3, 0.00.", "These electrons may settle in several states, and this is the lowest that a search found in this cell.", "Band gap (PBE+U): 0.55 eV, from the top of the valence bands at Γ in the minority spin to the bottom of the conduction bands at X in the other. The least direct gap within one spin is 1.09 eV, at X. Spin–orbit coupling, which is left out, may narrow or close this gap. In our tests on 257 tellurides, pooled over methods from PBE and r²SCAN to hybrids and G₀W₀, it took 0.2 eV off the gap in the median, and up to 0.6."]}, "run_times": {"this_calculation": ["The learned potential PET-OMat, first guess at the structure, which DFT may not use (2 atoms): 6 s on 4 vCPUs (AMD EPYC).", "PBE+U single point, 16 runs: from 1 s (2 atoms, 4×4×4 k-mesh, spin-polarised, light settings) to 10 s (8 atoms, 64 k-points, spin-polarised, light settings) on 4 vCPUs (AMD EPYC), summing to 54 s.", "PBE+U search for the lowest filling of the orbitals, 3 runs (2 atoms, 4×4×4 k-mesh, spin-polarised, light settings): 1 s each on 4 vCPUs (AMD EPYC), summing to 3 s.", "PBE+U relaxation, 3 runs (2 atoms, spin-polarised): from 3 s (7×7×7 k-mesh, 2 steps) to 25 s (12×12×12 k-mesh, 7 steps) on 4 vCPUs (AMD EPYC), summing to 32 s.", "PBE+U single point with band energies, 2 runs (2 atoms, 8×8×8 k-mesh, spin-polarised): 3 s (bands at 5 k-points) and 4 s (bands at 72 k-points) on 4 vCPUs (AMD EPYC).", "Together these used 6.8 vCPU-minutes."]}}